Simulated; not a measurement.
{"formula": "BaSr2WN4", "space_group": "Pbca", "property": "spin–orbit splittings at the band edges", "method": {"name": "r²SCAN with spin–orbit coupling", "program": "dft", "known_error": "In our tests on 11 semiconductors with no atom heavier than tellurium, r²SCAN's split-off energies were typically 5% under the measured ones (in Carrier and Wei, arXiv:cond-mat/0403409), while its gaps are usually too narrow, and its spin splittings have had only one test against measurement (Sakano et al., arXiv:1205.3005)."}, "notes": ["The bands, and so the gap, were made self-consistent with spin–orbit coupling, with no atom moved.", "The crystal has an inversion, which with time reversal keeps every level twofold, so no band's spins are split.", "Coordinates of k are in the reciprocal axes of the conventional cell.", "The remaining notes are on the crystal's structure and ground state.", "The gap in r²SCAN is typically 20 to 30% too narrow, by our tests."], "structure": {"cell": {"a": 9.815, "b": 11.852, "c": 10.607}, "sites": [["Ba", "8c", 0.1871, 0.1189, 0.2277], ["Sr", "8c", 0.032, 0.1035, 0.6243], ["Sr", "8c", 0.1278, 0.6403, 0.5329], ["W", "8c", 0.196, 0.112, 0.9013], ["N", "8c", 0.063, 0.0103, 0.8453], ["N", "8c", 0.1155, 0.2272, 0.9961], ["N", "8c", 0.1848, 0.5321, 0.0062], ["N", "8c", 0.2082, 0.6705, 0.7635]], "relaxed_in": "r²SCAN", "starting_structure": "a guess, made by putting other elements into another crystal's structure, and relaxing or resizing it with learned potentials"}, "values": {"r²SCAN_gap_without_the_coupling_eV": 2.74, "r²SCAN_gap_with_the_coupling_eV": 2.73, "valence_top_at": "Γ", "conduction_bottom_at": "near k = (0, 0.25, 0)", "valence_spin_splitting_meV": 0, "valence_spin_splitting_coefficient_α_eV_Å": 0, "conduction_spin_splitting_meV": 0, "conduction_spin_splitting_coefficient_α_eV_Å": 0}, "ground_state": {"method": "r²SCAN", "program": "dft", "energy_above_hull_meV_per_atom": 0, "magnetic_order": "none"}, "notes_on_the_results": {"notes": ["Without the coupling, neither edge is a threefold level that lies clear of the other bands, so no split-off energy is given."]}, "run_times": {"this_property": ["r²SCAN+SOC single point with band energies (64 atoms, 8 k-points, with a search for the band edges over many further k-points): 4.2 min on 16 vCPUs (Intel Xeon)."]}}